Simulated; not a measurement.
{"material": "amorphous La₀.₇Zr₀.₃O₁.₆₅ on monolayer WS₂", "family": "amorphous insulators on monolayer channels", "design": {"channel": "WS2", "host": "La", "guest": "Zr", "share": 0.3, "nitrogen": 0}, "what": "one periodic stack of partly crystallised La₀.₇Zr₀.₃O₁.₆₅ and monolayer WS₂, with two interfaces", "formula": "La28W12Zr12H8O70S24", "method": "A stack is periodic, with one perfect trigonal prismatic sheet of 12 formula units between the two faces of a film of the insulator. The film was melted and quenched alone by the learned potential PET-MAD, with every mass set to 25 u, and four hydrogens on each face, which extra anions balance (two H₂O in an oxide). Restraints kept it within 21 Å, the anions apart, and each hydrogen on an anion near its face. That potential, with D3's dispersion, laid the sheet on the film and set the stack's height. Then r²SCAN+rVV10 relaxed its atoms for up to about eight steps at Γ, and r²SCAN at one other k-point lined up the sheet and the film's middle by the potentials at their atoms. The insulator's edges are medians over 6 cells of the glass alone, which PET-MAD quenched and r²SCAN relaxed. They are from PBE0 with 1/ε∞ of exact exchange, in one snapshot of PET-MAD's zero-point and 300 K vibrations. The sheet is cut from the 2H crystal, as r²SCAN+rVV10 relaxes that. Its edges are the free sheet's in HSE06, each moved as spin–orbit coupling moves r²SCAN's. The code is our DFT code, but for the crystal, the spin–orbit shifts and the glass's ε∞, which are VASP's.", "check_against_measurements": {"summary": "This method failed its check, against 20 barriers for holes by photoemission on MoS₂ and WS₂ of one or more layers. A change of insulator was 1.31 eV off (root mean square), where 0.5 was allowed and predicting no change gives 1.28. The values were 1.0 eV off, and the worst, one each of TiO₂ and ZnO, 2.5 eV. Three changes of channel on silica were 0.95 eV off, against 0.57. Six conduction edges by internal photoemission were from 0.4 eV too low to 1.4 eV too high. These figures are from before hydrogen was tethered to the anions in the melt. The channel's gap, which the barrier for electrons subtracts, is unchecked, as are the density, the permittivity and the bonds.", "properties": {}}, "caveats": ["The barriers rest on the dipoles of the film's faces, which the potential and the assumed amount of hydrogen set, and the standard errors leave that out. The potential feels no long-range field, and nothing keeps a film unpolarised. So a stack's barriers are for the film's middle, between faces whose own can differ by 2 eV. An insulator that is grown on a sheet may meet it quite differently, and its screening of the sheet's gap isn't included.", "A stack has a gap if r²SCAN gives it over 0.3 eV at its one k-point. The others are averaged in, and the mean is unsound if they are the majority.", "By our own rule, a cell is partly crystallised if its cations' strongest Bragg peak is over half a perfect crystal's. Glassy ones have 0.15 to 0.4 of it, and some lie between.", "The hybrid's gaps of these glasses can miss those of real films by about 2 eV either way. Silica's is 9.9 eV against a measured 8.9 (Afanas'ev and Stesmans, 2000).", "The quick quench leaves defects in some films, such as molecules of water, or silicon with under four anions."], "caution": "Some of these results are doubtful; see the notes after them.", "this_stack": {"electron_barrier_ev": 3.681, "hole_barrier_ev": -0.303, "r2scan_gap_at_one_k_point_ev": 0.795}, "mean_of_all_stacks": {"electron_barrier_ev": 3.221, "hole_barrier_ev": 0.154, "percent_with_a_gap": 100.0}, "partly_crystallised": true, "strongest_bragg_peak_of_the_cations": 0.678, "closest_pair_across_without_hydrogen": {"atoms": "S–O", "angstrom": 2.91}, "hydrogens_on_no_anion": 0, "oxygens_with_two_or_more_hydrogens": 0, "quench_ps": 15.0, "structure_from_learned_potential": {"lattice_angstrom": [[10.97, 0.0, 0.0], [-5.485, 9.5, 0.0], [0.0, 0.0, 24.573]], "sites_fractional": [["W", 0.1759, 0.6948, 0.0637], ["S", 0.8412, 0.3592, 0.0009], ["S", 0.8424, 0.3595, 0.1285], ["W", 0.3419, 0.0271, 0.0652], ["S", 0.0068, 0.6922, 0.0014], ["S", 0.0094, 0.6929, 0.1275], ["W", 0.1748, 0.192, 0.0649], ["S", 0.8417, 0.8592, 0.0011], ["S", 0.8424, 0.8601, 0.1288], ["W", 0.3429, 0.5255, 0.0646], ["S", 0.0086, 0.1919, 0.0007], ["S", 0.0077, 0.1923, 0.1281], ["W", 0.5103, 0.8616, 0.0643], ["S", 0.1751, 0.5249, 0.0015], ["S", 0.1745, 0.5272, 0.1254], ["W", 0.5084, 0.36, 0.0658], ["S", 0.176, 0.0261, 0.0011], ["S", 0.1753, 0.0259, 0.129], ["W", 0.6768, 0.6931, 0.0653], ["S", 0.3419, 0.3583, 0.002], ["S", 0.3404, 0.3596, 0.1286], ["W", 0.8415, 0.026, 0.0647], ["S", 0.5107, 0.6931, 0.0021], ["S", 0.5086, 0.6951, 0.1276], ["W", 0.6753, 0.193, 0.0651], ["S", 0.3436, 0.8627, 0.0011], ["S", 0.3433, 0.8593, 0.1278], ["W", 0.8411, 0.5255, 0.0651], ["S", 0.5084, 0.1939, 0.0021], ["S", 0.5087, 0.193, 0.1291], ["W", 0.009, 0.8603, 0.0647], ["S", 0.6748, 0.5259, 0.0013], ["S", 0.6754, 0.5272, 0.1293], ["W", 0.0068, 0.3575, 0.0645], ["S", 0.6755, 0.0274, 0.0007], ["S", 0.6753, 0.0268, 0.1285], ["O", 0.9378, 0.2793, 0.6044], ["O", 0.6277, 0.4541, 0.6613], ["O", 0.4555, 0.2094, 0.3496], ["La", 0.3891, 0.2128, 0.8329], ["O", 0.83, 0.709, 0.3295], ["La", 0.0559, 0.7346, 0.3297], ["O", 0.0923, 0.7035, 0.5248], ["La", 0.8628, 0.5476, 0.4753], ["O", 0.3124, 0.0135, 0.654], ["O", 0.0439, 0.1371, 0.5115], ["La", 0.0421, 0.1602, 0.2703], ["O", 0.7664, 0.6884, 0.5827], ["O", 0.1805, 0.8011, 0.2404], ["O", 0.3792, 0.8574, 0.4756], ["O", 0.1079, 0.6848, 0.4175], ["O", 0.1611, 0.8138, 0.8884], ["O", 0.9333, 0.4922, 0.3209], ["La", 0.0374, 0.2584, 0.7785], ["O", 0.2577, 0.0745, 0.4371], ["La", 0.8287, 0.7372, 0.6742], ["O", 0.3361, 0.3314, 0.4307], ["Zr", 0.3279, 0.5449, 0.8276], ["O", 0.5271, 0.9267, 0.8053], ["O", 0.3207, 0.2679, 0.643], ["O", 0.9687, 0.8208, 0.4579], ["La", 0.1754, 0.374, 0.6319], ["O", 0.1209, 0.4096, 0.8552], ["O", 0.3074, 0.772, 0.6931], ["La", 0.87, 0.2172, 0.5156], ["O", 0.4602, 0.2771, 0.5233], ["Zr", 0.2533, 0.2073, 0.5015], ["Zr", 0.1773, 0.8647, 0.4655], ["La", 0.0683, 0.5802, 0.8874], ["O", 0.3347, 0.5826, 0.4246], ["O", 0.4324, 0.5496, 0.6592], ["O", 0.6439, 0.1682, 0.6652], ["O", 0.8028, 0.9645, 0.2889], ["Zr", 0.5736, 0.9021, 0.5252], ["O", 0.2256, 0.0004, 0.5374], ["O", 0.8185, 0.0651, 0.7627], ["O", 0.7178, 0.3678, 0.4147], ["O", 0.1021, 0.397, 0.236], ["Zr", 0.4296, 0.7306, 0.6396], ["La", 0.5209, 0.1618, 0.4354], ["La", 0.1693, 0.8044, 0.6077], ["O", 0.0455, 0.0503, 0.3612], ["O", 0.3518, 0.6964, 0.8984], ["O", 0.4838, 0.6986, 0.5561], ["Zr", 0.3665, 0.8947, 0.8605], ["La", 0.8392, 0.8874, 0.3965], ["O", 0.6349, 0.5794, 0.467], ["O", 0.6314, 0.1885, 0.2691], ["La", 0.4068, 0.8039, 0.3798], ["Zr", 0.4519, 0.3931, 0.7071], ["O", 0.3402, 0.1855, 0.7394], ["La", 0.0372, 0.8779, 0.8221], ["O", 0.0152, 0.4168, 0.4682], ["O", 0.9327, 0.6202, 0.8233], ["O", 0.0003, 0.406, 0.7166], ["Zr", 0.6678, 0.868, 0.7801], ["O", 0.9697, 0.6418, 0.6623], ["O", 0.0562, 0.1696, 0.6914], ["O", 0.7444, 0.9756, 0.5805], ["O", 0.0196, 0.9318, 0.6264], ["Zr", 0.6817, 0.0557, 0.3039], ["Zr", 0.4936, 0.538, 0.4094], ["La", 0.4504, 0.0012, 0.7255], ["O", 0.2261, 0.6049, 0.6072], ["La", 0.3804, 0.0446, 0.2723], ["La", 0.9041, 0.9023, 0.54], ["O", 0.541, 0.495, 0.3365], ["O", 0.615, 0.0418, 0.3787], ["O", 0.2331, 0.6383, 0.322], ["O", 0.1988, 0.3256, 0.3342], ["La", 0.0911, 0.4398, 0.3733], ["Zr", 0.171, 0.0693, 0.6826], ["O", 0.4227, 0.4397, 0.8776], ["O", 0.136, 0.1314, 0.8447], ["O", 0.2414, 0.6681, 0.8109], ["O", 0.4504, 0.9037, 0.5955], ["La", 0.5415, 0.5117, 0.5636], ["O", 0.5017, 0.8697, 0.2793], ["Zr", 0.2574, 0.1874, 0.3635], ["O", 0.7845, 0.3963, 0.5482], ["O", 0.2952, 0.4222, 0.7614], ["La", 0.8042, 0.0826, 0.664], ["O", 0.2917, 0.9611, 0.7992], ["La", 0.4841, 0.1398, 0.5879], ["O", 0.5918, 0.7443, 0.3719], ["La", 0.0929, 0.6355, 0.74], ["O", 0.2848, 0.9215, 0.352], ["O", 0.2802, 0.3941, 0.542], ["O", 0.6152, 0.1057, 0.5156], ["O", 0.0652, 0.8922, 0.7311], ["O", 0.8911, 0.2363, 0.3175], ["O", 0.735, 0.931, 0.4753], ["La", 0.6912, 0.4024, 0.325], ["La", 0.823, 0.4068, 0.6383], ["La", 0.2886, 0.644, 0.2378], ["O", 0.2331, 0.1288, 0.2775], ["O", 0.8056, 0.867, 0.8574], ["O", 0.5332, 0.6721, 0.8133], ["La", 0.6469, 0.7125, 0.284], ["O", 0.5625, 0.411, 0.7802], ["La", 0.2334, 0.5848, 0.508], ["O", 0.7772, 0.7552, 0.7645], ["O", 0.4379, 0.5461, 0.2355], ["O", 0.4547, 0.0873, 0.8868], ["La", 0.6877, 0.5932, 0.8346], ["O", 0.6021, 0.8555, 0.6987], ["H", 0.8972, 0.327, 0.3069], ["H", 0.3977, 0.4554, 0.2529], ["H", 0.0192, 0.3901, 0.2194], ["H", 0.1289, 0.7999, 0.2084], ["H", 0.7976, 0.9024, 0.8923], ["H", 0.4046, 0.7007, 0.9304], ["H", 0.1173, 0.1637, 0.8786], ["H", 0.399, 0.4264, 0.9159]]}, "structure_after_r2scan": {"lattice_angstrom": [[10.97, 0.0, 0.0], [-5.485, 9.5, 0.0], [0.0, 0.0, 24.573]], "sites_fractional": [["W", 0.181, 0.6923, 0.0632], ["S", 0.8454, 0.357, 0.0003], ["S", 0.8464, 0.3563, 0.129], ["W", 0.347, 0.0258, 0.0645], ["S", 0.0103, 0.6899, 0.0009], ["S", 0.0128, 0.6901, 0.127], ["W", 0.1791, 0.19, 0.065], ["S", 0.8461, 0.857, 0.0008], ["S", 0.8483, 0.8588, 0.1292], ["W", 0.3474, 0.5243, 0.0648], ["S", 0.0128, 0.1897, 0.0005], ["S", 0.0118, 0.1903, 0.1287], ["W", 0.5143, 0.859, 0.0639], ["S", 0.1803, 0.5228, 0.0005], ["S", 0.178, 0.5235, 0.126], ["W", 0.5128, 0.3571, 0.0661], ["S", 0.1806, 0.0251, 0.0002], ["S", 0.1795, 0.024, 0.1288], ["W", 0.6816, 0.6912, 0.0657], ["S", 0.3464, 0.3561, 0.0022], ["S", 0.3449, 0.3573, 0.1295], ["W", 0.846, 0.0237, 0.0646], ["S", 0.5166, 0.6904, 0.0019], ["S", 0.5138, 0.6932, 0.1284], ["W", 0.6792, 0.1908, 0.0649], ["S", 0.3482, 0.8614, 0.0003], ["S", 0.348, 0.8581, 0.1277], ["W", 0.8449, 0.5222, 0.065], ["S", 0.5134, 0.1928, 0.0012], ["S", 0.5132, 0.1903, 0.1296], ["W", 0.0137, 0.8587, 0.0642], ["S", 0.6787, 0.5233, 0.0014], ["S", 0.6804, 0.524, 0.1298], ["W", 0.0114, 0.3559, 0.0642], ["S", 0.6804, 0.0254, 0.0001], ["S", 0.6796, 0.0241, 0.1287], ["O", 0.9456, 0.2806, 0.6047], ["O", 0.6329, 0.4558, 0.663], ["O", 0.4536, 0.208, 0.348], ["La", 0.3929, 0.2204, 0.8316], ["O", 0.8081, 0.6885, 0.3281], ["La", 0.0462, 0.7446, 0.3287], ["O", 0.0828, 0.6926, 0.5257], ["La", 0.8444, 0.5399, 0.4823], ["O", 0.3148, 0.0254, 0.649], ["O", 0.0298, 0.1274, 0.494], ["La", 0.0332, 0.1566, 0.2743], ["O", 0.7719, 0.6788, 0.5779], ["O", 0.1716, 0.805, 0.2367], ["O", 0.368, 0.8498, 0.4782], ["O", 0.1149, 0.6919, 0.4129], ["O", 0.171, 0.8243, 0.8918], ["O", 0.9316, 0.4956, 0.3117], ["La", 0.0396, 0.272, 0.7798], ["O", 0.2566, 0.0587, 0.4364], ["La", 0.8242, 0.7322, 0.6717], ["O", 0.3341, 0.3146, 0.4298], ["Zr", 0.3372, 0.5527, 0.8295], ["O", 0.5317, 0.9348, 0.8035], ["O", 0.3228, 0.2781, 0.645], ["O", 0.9519, 0.8011, 0.456], ["La", 0.1812, 0.3859, 0.6361], ["O", 0.1354, 0.4168, 0.8615], ["O", 0.3214, 0.7863, 0.6937], ["La", 0.8686, 0.212, 0.5154], ["O", 0.4449, 0.2603, 0.5251], ["Zr", 0.2408, 0.1991, 0.5003], ["Zr", 0.1615, 0.8535, 0.4675], ["La", 0.0767, 0.5899, 0.8861], ["O", 0.3187, 0.5688, 0.4253], ["O", 0.4431, 0.5588, 0.6609], ["O", 0.6592, 0.1705, 0.6675], ["O", 0.7953, 0.9611, 0.2932], ["Zr", 0.5688, 0.8959, 0.5224], ["O", 0.1739, 0.9837, 0.5358], ["O", 0.8271, 0.0686, 0.7644], ["O", 0.722, 0.3743, 0.413], ["O", 0.0896, 0.3939, 0.2339], ["Zr", 0.4403, 0.7391, 0.6394], ["La", 0.5188, 0.1667, 0.4351], ["La", 0.1798, 0.8087, 0.6062], ["O", 0.0488, 0.9961, 0.3513], ["O", 0.3663, 0.7132, 0.9013], ["O", 0.4841, 0.6962, 0.5569], ["Zr", 0.3768, 0.9052, 0.8597], ["La", 0.8328, 0.8811, 0.396], ["O", 0.6137, 0.5577, 0.4684], ["O", 0.6272, 0.1852, 0.2647], ["La", 0.3929, 0.7998, 0.381], ["Zr", 0.4571, 0.3979, 0.7071], ["O", 0.3466, 0.1875, 0.7389], ["La", 0.0448, 0.89, 0.8224], ["O", 0.0017, 0.4198, 0.4699], ["O", 0.9405, 0.6319, 0.8253], ["O", 0.0139, 0.4243, 0.7184], ["Zr", 0.6732, 0.8732, 0.7786], ["O", 0.9787, 0.6507, 0.6607], ["O", 0.0714, 0.1871, 0.6979], ["O", 0.7427, 0.9789, 0.5776], ["O", 0.9907, 0.9549, 0.6328], ["Zr", 0.6721, 0.0522, 0.3038], ["Zr", 0.4774, 0.5266, 0.4094], ["La", 0.4591, 0.0169, 0.7234], ["O", 0.2336, 0.6147, 0.6096], ["La", 0.3775, 0.0517, 0.2671], ["La", 0.9035, 0.902, 0.5391], ["O", 0.5178, 0.4859, 0.3343], ["O", 0.6025, 0.0371, 0.3777], ["O", 0.2303, 0.6276, 0.3223], ["O", 0.1533, 0.2844, 0.3474], ["La", 0.0706, 0.4377, 0.3758], ["Zr", 0.1727, 0.0751, 0.682], ["O", 0.4332, 0.4469, 0.8789], ["O", 0.1404, 0.1422, 0.8455], ["O", 0.2425, 0.671, 0.8142], ["O", 0.4559, 0.9089, 0.595], ["La", 0.5362, 0.5034, 0.5641], ["O", 0.4971, 0.8612, 0.2765], ["Zr", 0.2488, 0.1663, 0.363], ["O", 0.7573, 0.3767, 0.5549], ["O", 0.3055, 0.4304, 0.7648], ["La", 0.823, 0.0772, 0.6621], ["O", 0.2974, 0.9696, 0.8009], ["La", 0.5146, 0.1531, 0.5871], ["O", 0.5796, 0.7365, 0.3748], ["La", 0.1057, 0.6593, 0.7394], ["O", 0.2847, 0.924, 0.3409], ["O", 0.264, 0.38, 0.5423], ["O", 0.616, 0.1009, 0.5103], ["O", 0.0763, 0.8953, 0.73], ["O", 0.8772, 0.2357, 0.3172], ["O", 0.726, 0.9178, 0.4739], ["La", 0.6878, 0.4078, 0.3241], ["La", 0.8345, 0.4085, 0.6433], ["La", 0.2792, 0.6466, 0.2399], ["O", 0.2419, 0.1537, 0.2739], ["O", 0.8175, 0.8721, 0.8579], ["O", 0.5423, 0.6856, 0.8188], ["La", 0.628, 0.7062, 0.2869], ["O", 0.5674, 0.4136, 0.7811], ["La", 0.2258, 0.5773, 0.5092], ["O", 0.7777, 0.7563, 0.7632], ["O", 0.4251, 0.5408, 0.231], ["O", 0.4644, 0.0962, 0.8888], ["La", 0.6957, 0.5995, 0.8333], ["O", 0.6143, 0.8572, 0.6975], ["H", 0.8838, 0.3268, 0.306], ["H", 0.3921, 0.4537, 0.2511], ["H", 0.0101, 0.4045, 0.245], ["H", 0.1057, 0.7889, 0.2079], ["H", 0.8138, 0.9162, 0.8912], ["H", 0.4397, 0.7255, 0.926], ["H", 0.1306, 0.1977, 0.874], ["H", 0.4002, 0.4273, 0.916]]}, "definitions": "The barrier for holes is the channel's valence edge less the insulator's, and that for electrons is the insulator's conduction edge less the channel's. By our own rule, the glass's valence edge passes over one filled level for every 20 anions, which in oxides usually puts it 0.2 to 0.7 eV under the highest, and with nitrogen can put it further. Its conduction edge passes over up to as many empty levels that are spread over fewer than ten atoms.", "notes_on_the_results": {"caveats": ["Half or more of this design's stacks partly crystallised, so its mean barriers aren't those of a wholly amorphous insulator."]}, "run_times": ["r²SCAN and HSE06 on the channel in our DFT code, 2 runs (3 to 12 atoms): 22 to 28 s each on 16 vCPUs (AMD EPYC, Intel Xeon).", "melt, quench and vibrations of the glass with PET-MAD, 6 runs (98 atoms): 1,840 to 1,894 s each on 4 vCPUs (AMD EPYC).", "r²SCAN relaxation of the glass in our DFT code, 6 runs (98 atoms): 285 to 915 s each on 16 vCPUs (AMD EPYC, Intel Xeon).", "levels of the glass in our DFT code, once with HSE06 and twice with dielectric-dependent PBE0, 6 runs (98 atoms): 290 to 583 s each on 16 vCPUs (AMD EPYC).", "melt and quench of the film with PET-MAD, 16 runs (118 atoms): 759 to 1,712 s each on 4 vCPUs (AMD EPYC, Intel Xeon).", "relaxation of the sheet on the film with PET-MAD and D3, 16 runs (154 atoms): 319 to 630 s each on 4 vCPUs (AMD EPYC, Intel Xeon).", "r²SCAN+rVV10 relaxation of the stack in our DFT code, 16 runs (154 atoms): 95 to 404 s each on 16 vCPUs (AMD EPYC, Intel Xeon)."]}